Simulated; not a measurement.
{"formula": "ZrPt6In", "space_group": "P4/mmm", "property": "orbital make-up of the electronic states", "method": {"name": "r²SCAN, with Löwdin's projections of the states", "program": "our DFT code", "known_error": "In our tests on 61 crystals, our DFT code and VASP agreed within 0.05 eV on a centre and 1 point on a share nine times in ten, but another choice of orbitals often changes a share by 10 to 60% of itself, and typically moves a centre by 0.1 eV, or by 0.3 for an early metal's d and 0.7 for a metal's p."}, "notes": ["Our DFT code projects the states on free atoms' orbitals, made orthogonal by Löwdin's method, and our own script averages over energy, so counts and shares are approximate.", "A shell's centre is the mean energy of the middle 80% of its filled states, over all its element's atoms, and its marks are the means around their 10% and 90% points. Its count includes its share of the bonds, so a formally empty shell has one too.", "Energies are from the Fermi level, and states are counted down to −12 eV, or −17 for Zr 4d, In 5s and In 5p. A shell may have gaps between its marks, so its centre is a mean and needn't be a level. Weight in a distant band can pull a mark far out, and the centre too.", "Densities of states are of both spins, and are converged to about 5%, except beside narrow peaks and in dips. Those at the Fermi level are averaged over about 0.1 eV, so beside a steep edge they take in its tail.", "The rest of the states lies in shells that aren't named, such as most elements' outer s, or in no orbital, as between the atoms. Most metals' empty p shells aren't projected on, so their neighbours' counts and shares take in part of that weight.", "These states are calculated without spin–orbit coupling, which would split In 5p and Pt 5d."], "structure": {"cell": {"a": 4.022, "c": 8.019}, "sites": [["Zr", "1a", 0, 0, 0], ["Pt", "1c", 0.5, 0.5, 0], ["Pt", "1d", 0.5, 0.5, 0.5], ["Pt", "4i", 0, 0.5, 0.2459], ["In", "1b", 0, 0, 0.5]], "relaxed_in": "r²SCAN", "starting_structure": "a calculated one from the Alexandria database"}, "values": {"filled_shells": {"Zr 4d": {"electrons_per_atom": 2.9, "centre_eV": -3.72, "lower_mark_eV": -6.2, "upper_mark_eV": -1.1}, "Pt 5d": {"electrons_per_atom": 9.0, "centre_eV": -3.38, "lower_mark_eV": -5.7, "upper_mark_eV": -1.1}, "In 5s": {"electrons_per_atom": 1.2, "centre_eV": -6.35, "lower_mark_eV": -9.2, "upper_mark_eV": -1.1}, "In 5p": {"electrons_per_atom": 2.1, "centre_eV": -4.77, "lower_mark_eV": -7.6, "upper_mark_eV": -1.5}}, "states_at_the_fermi_level_per_eV_per_atom": 0.49, "mean_states_per_eV_per_atom_in_ranges_from_the_fermi_level": {"−1.5 to 0 eV": 0.77, "−0.3 to 0 eV": 0.64, "0 to 0.3 eV": 0.37, "0 to 1.5 eV": 0.28}, "shares_at_the_fermi_level_percent": {"Pt 5d": 82, "Zr 4d": 4, "In 5p": 3, "In 5s": 1, "the rest": 10}, "states_at_the_fermi_level_per_eV_per_atom_of_its_element": {"Zr 4d": 0.18, "Pt 5d": 0.54, "In 5s": 0.041, "In 5p": 0.11}}, "ground_state": {"method": "r²SCAN", "program": "our DFT code", "energy_above_hull_meV_per_atom": 0, "magnetic_order": "none"}, "notes_on_the_results": {"notes": ["Within 1.5 eV of the Fermi level the density of states, per eV and atom and averaged over about 0.1 eV, is highest (1.06) at −1.30 eV. Within 1.5 eV of the Fermi level it is lowest (0.063) at +0.55 eV."]}, "run_times": {"this_property": ["Our DFT code, r²SCAN single point with density of states (8 atoms, 405 k-points, 2,048-point k-mesh for the density of states): 51 s on 4 vCPUs (AMD EPYC)."]}}